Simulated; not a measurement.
{"formula": "Ba2OIF", "space_group": "Cmme", "property": "effective masses", "method": {"name": "r²SCAN+rVV10 without spin–orbit coupling or phonons, as the bare bands' conductivity masses, averaged over each edge's carriers at 300 K", "program": "The DFT code and BoltzTraP2 26.3.1", "known_error": "We have no test on bands as narrow as its holes', whose masses depend strongly on the functional, and whose real carriers often hop as small polarons, while in our tests the electrons' masses of 12 semiconductors were 8% off HSE06's."}, "notes": ["A carrier's mass is the harmonic mean over directions.", "The distance to the next band is the least at one k-point, among the states within 0.1 eV of the edge.", "Spin–orbit coupling on its heavy atoms can change the masses markedly.", "Values are capped at 50 mₑ. A heavier mass is only rough, and the interpolation's noise can make it far too light.", "Coordinates of k are in the reciprocal axes of the conventional cell.", "The remaining notes are on the crystal's structure and ground state.", "The gap in r²SCAN+rVV10 is typically 20 to 30% too narrow, by our tests."], "caution": "Some of these results are doubtful; see the notes after them.", "structure": {"cell": {"a": 6.297, "b": 14.057, "c": 6.308}, "sites": [["Ba", "8m", 0, 0.0895, 0.2281], ["O", "4a", 0.25, 0, 0], ["I", "4g", 0, 0.25, 0.7464], ["F", "4b", 0.25, 0, 0.5]], "relaxed_in": "r²SCAN+rVV10", "starting_structure": "a calculated one, made by putting other elements into a structure from the Materials Project or the Crystallography Open Database and relaxing it with the learned potential PET-OMat"}, "values": {"electron_mass_mₑ": 0.6, "electron_masses_by_direction_mₑ": {"along a": 0.44, "along c": 0.47, "along b": 1.7}, "electron_density_of_states_mass_mₑ": 0.7, "effective_density_of_conduction_states_at_300_K_per_cm3": 1.5e+19, "conduction_bottom_at": "zone-boundary point k = (0, 1, 0)", "distance_to_the_next_conduction_band_eV": 0.23, "hole_mass_mₑ": 3.7, "hole_masses_by_direction_mₑ": {"along a": 1.7, "along b": 5.0, "along c": "over 50"}, "hole_density_of_states_mass_mₑ": 5.3, "effective_density_of_valence_states_at_300_K_per_cm3": 3.1e+20, "valence_top_at": "zone-boundary point k = (0, 0, 0.5)", "distance_to_the_next_valence_band_eV": 0.05}, "ground_state": {"method": "r²SCAN+rVV10", "program": "dft", "energy_above_hull_meV_per_atom": 0, "magnetic_order": "none"}, "notes_on_the_results": {"notes": ["Holes, whose edge lies at the zone-boundary point k = (0, 0, 0.5): 1.71 mₑ along a, 4.99 along b and 58 along c, with a harmonic mean of 3.74. Their density-of-states mass, with all bands and valleys, is 5.31 mₑ. At the edge's own wavevector, the next band lies 0.31 eV lower. Among the states within 0.1 eV of the edge, that vertical distance falls to about 0.05 eV.", "HSE06 puts the conduction bottom at Γ, so the electrons' masses may differ from these.", "HSE06 puts the valence top at Γ, so the holes' masses may differ from these.", "With spin–orbit coupling the valence top is at Γ, so the holes' masses may differ from these."]}, "run_times": {"this_property": ["r²SCAN+rVV10 single point with band energies, 2 runs (10 atoms, 36 k-points): 11 s (bands at 42 k-points) and 14 s (bands at 30 k-points) on 4 vCPUs (AMD EPYC).", "r²SCAN+rVV10 single point with band energies, 4 runs (10 atoms, 36 k-points): from 12 s (bands at 239 k-points) to 18 s (bands at 320 k-points) on 16 vCPUs (AMD EPYC), summing to 56 s.", "BoltzTraP2, band interpolation and Boltzmann transport (10 atoms, 8 bands, 528 irreducible k-points): 16 s on 4 vCPUs (Intel Xeon).", "Together these used 18 vCPU-minutes."]}}